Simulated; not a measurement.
{"formula": "TiTaPdPt", "space_group": "P4mm", "property": "orbital make-up of the electronic states", "method": {"name": "r²SCAN, with Löwdin's projections of the states", "program": "our DFT code", "known_error": "In our tests on 61 crystals, our DFT code and VASP agreed within 0.05 eV on a centre and 1 point on a share nine times in ten, but another choice of orbitals often changes a share by 10 to 60% of itself, and typically moves a centre by 0.1 eV, or by 0.3 for an early metal's d and 0.7 for a metal's p."}, "notes": ["Our DFT code projects the states on free atoms' orbitals, made orthogonal by Löwdin's method, and our own script averages over energy, so counts and shares are approximate.", "A shell's centre is the mean energy of the middle 80% of its filled states, over all its element's atoms, and its marks are the means around their 10% and 90% points. Its count includes its share of the bonds, so a formally empty shell has one too.", "Energies are from the Fermi level, and states are counted down to −12 eV, or −17 for Ti 3d and Ta 5d. A shell may have gaps between its marks, so its centre is a mean and needn't be a level. Weight in a distant band can pull a mark far out, and the centre too.", "Densities of states are of both spins, and are converged to about 5%, except beside narrow peaks and in dips. Those at the Fermi level are averaged over about 0.1 eV, so beside a steep edge they take in its tail.", "The rest of the states lies in shells that aren't named, such as most elements' outer s, or in no orbital, as between the atoms. Most metals' empty p shells aren't projected on, so their neighbours' counts and shares take in part of that weight.", "These states are calculated without spin–orbit coupling, which would split Pt 5d and Ta 5d."], "structure": {"cell": {"a": 3.266, "c": 6.032}, "sites": [["Ti", "1a", 0, 0, 0], ["Ta", "1b", 0.5, 0.5, 0.2918], ["Pd", "1a", 0, 0, 0.5166], ["Pt", "1b", 0.5, 0.5, 0.794]], "relaxed_in": "r²SCAN", "starting_structure": "a calculated one from the Alexandria database"}, "values": {"filled_shells": {"Ti 3d": {"electrons_per_atom": 2.8, "centre_eV": -2.01, "lower_mark_eV": -4.8, "upper_mark_eV": -0.4}, "Ta 5d": {"electrons_per_atom": 3.9, "centre_eV": -2.31, "lower_mark_eV": -5.0, "upper_mark_eV": -0.5}, "Pd 4d": {"electrons_per_atom": 9.2, "centre_eV": -3.74, "lower_mark_eV": -5.3, "upper_mark_eV": -1.7}, "Pt 5d": {"electrons_per_atom": 9.0, "centre_eV": -3.55, "lower_mark_eV": -5.2, "upper_mark_eV": -1.5}}, "states_at_the_fermi_level_per_eV_per_atom": 0.51, "mean_states_per_eV_per_atom_in_ranges_from_the_fermi_level": {"−1.5 to 0 eV": 0.91, "−0.3 to 0 eV": 0.61, "0 to 0.3 eV": 0.45, "0 to 1.5 eV": 0.62}, "shares_at_the_fermi_level_percent": {"Ta 5d": 29, "Ti 3d": 28, "Pt 5d": 10, "Pd 4d": 9, "the rest": 24}, "states_at_the_fermi_level_per_eV_per_atom_of_its_element": {"Ti 3d": 0.58, "Ta 5d": 0.58, "Pd 4d": 0.18, "Pt 5d": 0.2}}, "ground_state": {"method": "r²SCAN", "program": "our DFT code", "energy_above_hull_meV_per_atom": 102, "magnetic_order": "none"}, "notes_on_the_results": {"notes": ["Within 1.5 eV of the Fermi level the density of states, per eV and atom and averaged over about 0.1 eV, is highest (1.40) at −1.00 eV. It stays above half of that from −1.23 to −0.33 eV. Within 1.5 eV of the Fermi level it is lowest (0.40) at +0.50 eV."]}, "run_times": {"this_property": ["Our DFT code, r²SCAN single point with density of states (4 atoms, 726 k-points, 4,400-point k-mesh for the density of states): 50 s on 4 vCPUs (Intel Xeon)."]}}